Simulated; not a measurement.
{"material": "amorphous La₆₁Y₃₉ oxide", "nominal_atomic_percent": {"La": 24.4, "O": 60.0, "Y": 15.6}, "how_its_cells_were_made": "The learned potential PET-MAD-S 1.6 cooled 6 melts of about 100 atoms (starting temperature 3900 to 4400 K) at 86 to 280 K/ps, with its pressure corrected to DFT's, to 45% of their starting temperature, and then to 300 K in a few ps. VASP, in r²SCAN+rVV10 without spin, then relaxed each glass's atoms and volume at 0 K. Springs kept the hot anions from pairing. So fast a quench leaves more disorder than a real glass has, and the composition may really crystallise or unmix.", "cells": 6, "density": {"method": "The volume that VASP's r²SCAN+rVV10 gave after the learned potential's quench.", "known_error": "It was 4% from the measured density (root mean square) in 45 oxide glasses and dense films.", "g_per_cm3": 5.75}, "thermal_conductivity": {"method": "Calculated by the harmonic theory of Allen and Feldman, in r²SCAN+rVV10 without spin, by our plane-wave PAW DFT code. That relaxed each cell's atoms again at its volume, to 0.003 eV/Å, and found its force constants by perturbation theory, at 500 eV and Γ. They were interpolated to 4×4×4 wavevectors, with the long-ranged forces of the Born charges. A mode's diffusivity sums its couplings to the others by the heat flux, and we gave that sum's delta function a Gaussian's standard deviation of 0.85 to 0.86 meV, which is four spacings of the lower half of the modes. The modes have Bose–Einstein statistics, and the structure is frozen at every temperature. Anharmonicity, the long free paths of sound waves, any electrons' heat and a film's interfaces are left out.", "known_error": "It usually reads low, and it failed its check on films. For about 55 bulk oxide glasses at room temperature, it gave a median 0.8 of the measured value, and 0.65 to 1.1 for eight in ten. About a quarter of those were measured as diffusivities, which we multiplied by our own heat capacities. For 19 oxide and nitride films the median was 0.8 too, but that range was 0.5 to 1.6, and it predicted the changes between one laboratory's films no better than assuming none. In–Zn and In–Ga–Zn oxides read 0.45 to 0.75, and no oxide of Hf or Zr could be checked. Other temperatures are nearly unchecked, and the cold values can be much lower still, as Si₃N₄'s was at 100 K.", "numerical_tests": "In tests on three to fourteen oxide cells each, other k-points, a higher cutoff or HSE06 moved the value at 300 K by under 2%. Twice the atoms moved Al₂O₃'s by 2%, and SiO₂'s by −1 ± 8%. VASP's force constants, with our own sum, agreed within 3% in two cells.", "cautions": ["Some of these results are doubtful; see the notes after them."], "at_300_k_w_per_m_k": 0.738, "its_standard_error_over_the_cells": 0.01, "by_cell_at_300_k_w_per_m_k": {"1": 0.72, "2": 0.731, "3": 0.756, "4": 0.744, "5": 0.789, "6": 0.689}, "thermal_diffusivity_at_300_k_mm2_per_s": 0.349, "by_temperature_w_per_m_k": {"100 K": 0.435, "150 K": 0.569, "200 K": 0.652, "250 K": 0.704, "300 K": 0.738, "400 K": 0.777, "500 K": 0.797, "600 K": 0.808}, "notes_on_the_results": {"cautions": ["In cell 2, the Bragg reflections are near or over our limit for a glass, so there may be some crystalline order.", "In cell 3, some interpolated modes away from Γ are imaginary, and are left out."]}}, "minimum_thermal_conductivity": {"method": "Cahill and Pohl's formula, for comparison, with the speeds of sound from Voigt's averages of VASP's r²SCAN+rVV10 elastic constants. For those a learned potential proposed how the ions follow a strain.", "known_error": "For about 75 oxides and nitrides, the value at 300 K was a median 1.0 times the measured one, and 0.7 to 1.6 for eight in ten. Such cells' Young's moduli average about a fifth under the measured ones, so the speeds are probably a tenth low.", "longitudinal_and_transverse_speeds_km_per_s": [4.58, 2.3], "at_300_k_w_per_m_k": 0.73, "at_high_temperature_w_per_m_k": 0.79}, "thermodynamics": {"method": "Our harmonic sums over the same r²SCAN+rVV10 modes of our DFT code, at constant volume.", "known_error": "They weren't checked against measurements. They leave out anharmonicity, expansion, the glass transition and the configurational entropy.", "heat_capacity_j_per_g_k": {"100 K": 0.181, "150 K": 0.259, "200 K": 0.311, "250 K": 0.345, "300 K": 0.368, "400 K": 0.394, "500 K": 0.408, "600 K": 0.416}, "vibrational_entropy_at_300_k_j_per_k_and_mole_of_atoms": 25.3, "zero_point_energy_mev_per_atom": 50.9}, "vibrations": {"method": "Our sums over the same harmonic r²SCAN+rVV10 modes and Allen–Feldman diffusivities of our DFT code, with the cells pooled. A participation ratio is 1 where all atoms share a mode's energy equally.", "known_error": "They weren't checked against measurements. In four cells of various glasses, VASP's wavenumbers agreed within about 5 cm⁻¹ (root mean square). So small a cell describes the lowest band poorly, and overstates a localised mode's participation ratio.", "columns": ["per cent of the modes", "their mean diffusivity in mm²/s", "per cent of the conductivity at 300 K", "their mean participation ratio at Γ", "per cent of the infrared intensity at Γ, by the Born charges of every cell"], "by_wavenumber_per_cm": {"0 to 50": [3.1, 0.75, 8.0, 0.22, 0.4], "50 to 100": [10.7, 0.512, 18.4, 0.26, 1.6], "100 to 150": [12.5, 0.441, 18.1, 0.32, 4.1], "150 to 200": [10.8, 0.357, 12.3, 0.38, 8.9], "200 to 250": [10.9, 0.286, 9.6, 0.4, 15.5], "250 to 300": [10.8, 0.28, 8.9, 0.39, 24.0], "300 to 350": [10.7, 0.294, 8.7, 0.35, 22.2], "350 to 400": [9.4, 0.258, 6.3, 0.33, 12.1], "400 to 450": [6.4, 0.204, 3.2, 0.27, 5.9], "450 to 500": [3.7, 0.195, 1.6, 0.29, 1.8], "500 to 550": [5.4, 0.261, 2.9, 0.31, 1.6], "550 to 600": [4.3, 0.227, 1.8, 0.23, 1.3], "600 to 650": [1.4, 0.123, 0.3, 0.1, 0.6]}}, "dielectric_response": {"method": "Perturbation theory in r²SCAN+rVV10 by our DFT code, on a shifted 2×2×2 mesh, with the ions' part from the harmonic modes at Γ. One soft mode can dominate that part in a cell, so these are medians over every cell.", "known_error": "These weren't themselves checked against measurements. In 356 oxide cells both constants were a median 2% above those of a method in VASP, whose static constant erred by about 25% against measured oxides. That one was 1.6 to 1.8 times too high for five of nine films with much La or Zr, and only 0.4 to 0.6 of the four highest measured constants, those of Nb₂O₅, SrTa₂O₆, LaLuO₃ and a bismuth borate.", "electronic_dielectric_constant": 4.13, "static_dielectric_constant": 24.5, "mean_born_charges_e": {"La": 4.02, "O": -2.59, "Y": 3.67}}, "notes_on_the_results": {"remarks": ["2 of the 6 melts showed Bragg peaks at first, and ended amorphous only when cooled again, faster."]}, "run_times": ["r²SCAN+rVV10 relaxation, perturbation theory with a field and Allen–Feldman sums in our DFT code, 6 runs (100 atoms): 688 to 818 s each on 16 vCPUs (AMD EPYC, Intel Xeon)."]}